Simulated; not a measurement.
{"formula": "Ta5Cr4Ru", "space_group": "P4/mmm", "property": "orbital make-up of the electronic states", "method": {"name": "r²SCAN, with Löwdin's projections of the states", "program": "our DFT code", "known_error": "In our tests on 61 crystals, our DFT code and VASP agreed within 0.05 eV on a centre and 1 point on a share nine times in ten, but another choice of orbitals often changes a share by 10 to 60% of itself, and typically moves a centre by 0.1 eV, or by 0.3 for an early metal's d and 0.7 for a metal's p."}, "notes": ["Our DFT code projects the states on free atoms' orbitals, made orthogonal by Löwdin's method, and our own script averages over energy, so counts and shares are approximate.", "A shell's centre is the mean energy of the middle 80% of its filled states, over all its element's atoms, and its marks are the means around their 10% and 90% points. Its count includes its share of the bonds, so a formally empty shell has one too.", "Energies are from the Fermi level, and states are counted down to −12 eV, or −17 for Ta 5d and Cr 3d. A shell may have gaps between its marks, so its centre is a mean and needn't be a level. Weight in a distant band can pull a mark far out, and the centre too.", "Densities of states are of both spins, and are converged to about 5%, except beside narrow peaks and in dips. Those at the Fermi level are averaged over about 0.1 eV, so beside a steep edge they take in its tail.", "The rest of the states lies in shells that aren't named, such as most elements' outer s, or in no orbital, as between the atoms. Most metals' empty p shells aren't projected on, so their neighbours' counts and shares take in part of that weight.", "These states are calculated without spin–orbit coupling, which would split Ta 5d.", "The remaining notes are on the crystal's structure and ground state.", "r²SCAN puts the magnetic metals Cr, Fe and Co too low in energy beside many of their compounds, so one that has been made can seem unstable, most of all where that element is among its competing phases.", "r²SCAN can give a metal moments that are too large, or that the real one lacks, and can choose the wrong order."], "caution": "The crystal's structure or ground state is in some doubt; see the notes after the results.", "structure": {"cell": {"a": 3.095, "c": 15.612}, "sites": [["Ta", "1a", 0, 0, 0], ["Ta", "2g", 0, 0, 0.1998], ["Ta", "2g", 0, 0, 0.3952], ["Cr", "2h", 0.5, 0.5, 0.1002], ["Cr", "2h", 0.5, 0.5, 0.2992], ["Ru", "1d", 0.5, 0.5, 0.5]], "relaxed_in": "r²SCAN", "starting_structure": "a calculated one from the Alexandria database"}, "values": {"filled_shells": {"Ta 5d": {"electrons_per_atom": 3.9, "centre_eV": -2.42, "lower_mark_eV": -4.5, "upper_mark_eV": -0.7}, "Cr 3d": {"electrons_per_atom": 5.2, "centre_eV": -1.59, "lower_mark_eV": -3.5, "upper_mark_eV": -0.4}, "Ru 4d": {"electrons_per_atom": 7.3, "centre_eV": -3.33, "lower_mark_eV": -5.1, "upper_mark_eV": -1.4}}, "states_at_the_fermi_level_per_eV_per_atom": 0.58, "mean_states_per_eV_per_atom_in_ranges_from_the_fermi_level": {"−1.5 to 0 eV": 1.25, "−0.3 to 0 eV": 0.7, "0 to 0.3 eV": 0.51, "0 to 1.5 eV": 0.58}, "shares_at_the_fermi_level_percent": {"Cr 3d": 54, "Ta 5d": 26, "Ru 4d": 4, "the rest": 16}, "states_at_the_fermi_level_per_eV_per_atom_of_its_element": {"Ta 5d": 0.31, "Cr 3d": 0.79, "Ru 4d": 0.23}}, "ground_state": {"method": "r²SCAN", "program": "our DFT code", "energy_above_hull_meV_per_atom": 69, "magnetic_order": "antiferromagnetic", "kind_of_order_is_decided_in_this_method": false}, "notes_on_the_results": {"notes": ["Within 1.5 eV of the Fermi level the density of states, per eV and atom and averaged over about 0.1 eV, is highest (1.56) at −1.00 eV. Within 1.5 eV of the Fermi level it is lowest (0.45) at +0.30 eV.", "The remaining notes are on the crystal's structure and ground state.", "The magnetic order is undecided, since the lowest states are too close to rank with confidence."]}, "run_times": {"this_property": ["Our DFT code, r²SCAN single point with density of states (10 atoms, 363 k-points, 2,205-point k-mesh for the density of states, spin-polarised): 72 s on 16 vCPUs (AMD EPYC)."]}}